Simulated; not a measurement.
{"formula": "Li2CeCuCl8", "space_group": "P-1", "property": "effective masses", "method": {"name": "r²SCAN+rVV10 without spin–orbit coupling or phonons, as the bare bands' conductivity masses, averaged over each edge's carriers at 300 K", "program": "The DFT code and BoltzTraP2 26.3.1"}, "notes": ["A carrier's mass is the harmonic mean over directions.", "The distance to the next band is the least at one k-point, among the states within 0.1 eV of the edge.", "The moments are held in their order, which a real crystal may have lost at 300 K. Another order, even of nearly the same energy, can halve or double a heavy mass.", "Values are capped at 50 mₑ. A heavier mass is only rough, and the interpolation's noise can make it far too light.", "The remaining notes are on the crystal's structure and ground state.", "r²SCAN binds monovalent Cu in halides too weakly against divalent Cu and the metal, by 0.3 to 0.5 eV for each Cu atom in our tests against measurement. So it makes the real CuCl, CuBr and CuI unstable, and halides with less Cu too stable.", "Without a U, the gap in r²SCAN+rVV10 of a compound with moments on an open d shell can be several times too narrow.", "r²SCAN+rVV10 can choose the wrong magnetic order, or give one to a crystal that really has none."], "caution": "Some of these results are doubtful; see the notes after them.", "values": {"electron_mass_mₑ": "over 50", "electron_masses_by_direction_mₑ": {"at 2° from the normal to the ab plane": "over 50", "at 4° from the normal to the bc plane": "over 50", "at 3° from b": "over 50"}, "electron_density_of_states_mass_mₑ": 40, "effective_density_of_conduction_states_at_300_K_per_cm3": 6.4e+21, "distance_to_the_next_conduction_band_of_its_spin_eV": 0.0, "hole_mass_mₑ": 17, "hole_masses_by_direction_mₑ": {"at 2° from c": 8.2, "at 15° from [1−10]": 27, "at 13° from [110]": "over 50"}, "hole_density_of_states_mass_mₑ": 12, "effective_density_of_valence_states_at_300_K_per_cm3": 1e+21, "distance_to_the_next_valence_band_of_its_spin_eV": 0.0}, "structure": {"cell": {"a": 5.945, "b": 6.175, "c": 7.502, "alpha": 87.51, "beta": 87.94, "gamma": 84.26}, "sites": [["Li", "2i", 0.4911, 0.4889, 0.7278], ["Ce", "1a", 0, 0, 0], ["Cu", "1b", 0, 0, 0.5], ["Cl", "2i", 0.2149, 0.1546, 0.2704], ["Cl", "2i", 0.2575, 0.1686, 0.7557], ["Cl", "2i", 0.2681, 0.6424, 0.0052], ["Cl", "2i", 0.2498, 0.6881, 0.5016]], "relaxed_in": "r²SCAN+rVV10", "starting_structure": "a calculated one from the Alexandria database"}, "ground_state": {"method": "r²SCAN+rVV10", "program": "dft", "energy_above_hull_meV_per_atom": 64, "magnetic_order": "antiferromagnetic"}, "notes_on_the_results": {"notes": ["Electrons: 56 mₑ at 2° from the normal to the ab plane, 480 at 4° from the normal to the bc plane and 1400 at 3° from b, with a harmonic mean of 150. Their density-of-states mass, with all bands and valleys, is 40.0 mₑ. Two bands of one spin meet at the edge, to within 5 meV.", "Holes: 8.19 mₑ at 2° from c, 26.8 at 15° from [1−10] and 67 at 13° from [110], with a harmonic mean of 17.2. Their density-of-states mass, with all bands and valleys, is 12.0 mₑ. At the edge's own wavevector, the next band of its spin lies 0.09 eV lower. Among the states within 0.1 eV of the edge, that vertical distance falls to zero.", "The gap of these bands, 1.09 eV, is well under HSE06's, 2.50, but HSE06 can overstate the gaps of such compounds, so either may be the nearer.", "The conduction band may be cerium's 4f, which r²SCAN misplaces.", "The magnetic cell is twice as large as the crystal's primitive cell. That folds the bands, so the next band can be the same one, brought from another wavevector.", "The remaining notes are on the crystal's structure and ground state.", "The crystal's relaxation moved far from the starting structure."], "on_the_method": {"known_error": "We have no test on magnets or on bands as narrow as its electrons' and holes', whose masses depend strongly on the functional, and whose real carriers often hop as small polarons."}}, "run_times": {"this_property": ["r²SCAN+rVV10 single point with band energies, 7 runs (24 atoms, 80 k-points, spin-polarised): from 53 s (bands at 152 k-points) to 2.5 min (bands at 160 k-points) on 16 vCPUs, summing to 12 min.", "BoltzTraP2, band interpolation and Boltzmann transport (24 atoms, 44 bands, 320 irreducible k-points): 9 s on 4 vCPUs (Intel Xeon).", "Together these used 3.2 vCPU-hours."]}}